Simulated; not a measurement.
{"formula": "TeO3", "space_group": "P6_322", "property": "large polarons", "method": {"name": "r²SCAN, by Fröhlich's model and Feynman's solution of it, from the band masses, the Born charges and the vibrations at Γ", "program": "dft", "known_error": "In our tests on six simple semiconductors and halides, the electrons' coupling lay within 20% of the value that follows from measurements in five (listed by Devreese, arXiv:cond-mat/0004497) and was half of it in CuCl (whose measured phonon we took from memory), and holes, edges of d or f bands and compounds of Pb, Bi or Po weren't tested."}, "notes": ["Spin–orbit coupling is left out. Where an edge is made of the levels of Te, other than s levels, it can change that carrier's mass severalfold, and the other values change with the mass.", "Masses are in electron masses, at the polar phonons' energy from each band edge, and α is the Fröhlich coupling. The model leaves out short-range forces, which can trap a carrier whatever its α."], "caution": "Some of these results are doubtful; see the notes after them.", "values": {"electron_frohlich_coupling": 0.855, "electron_polaron_binding_meV": 62, "electron_polaron_mass_m_e": 0.28, "hole_frohlich_coupling": null, "hole_polaron_binding_meV": null, "hole_polaron_mass_m_e": null, "mean_longitudinal_polar_phonon_meV": 72}, "structure": {"cell": {"a": 4.77, "c": 4.45}, "sites": [["Te", "2c", "1/3", "2/3", 0.25], ["O", "6g", 0.3395, 0, 0]], "relaxed_in": "r²SCAN", "starting_structure": "a calculated one from the Open Quantum Materials Database"}, "ground_state": {"method": "r²SCAN", "program": "dft", "energy_above_hull_meV_per_atom": 76, "magnetic_order": "none"}, "notes_on_the_results": {"notes": ["ε∞ is 4.95 and ε₀ is 13.2, and 1/ε∞ − 1/ε₀, as a mean over directions, is 0.125. The longitudinal polar modes that screen most lie between 41 and 102 meV.", "Electrons, at Γ: the conductivity mass is 0.24, and α uses ⟨√m⟩² = 0.24. Summed over the polar modes, α is 0.86, and with a mean phonon of 72 meV the length √(ħ/2mω) is 14.9 Å. The polaron is bound by 62.5 meV, and its mass is 0.28.", "Holes, at A: the conductivity mass is 2.2, and α uses ⟨√m⟩² = 2.2, over 2 bands. Summed over the polar modes, α is 2.62, and with a mean phonon of 72 meV the length √(ħ/2mω) is 4.9 Å. The polaron is bound by 196 meV, and its mass is 3.9. The bands' mixing, which is left out, would make the polaron heavier. By direction and band, the masses run from about 1.1 to 5.0 or more, so one mass stands for them only roughly. So heavy a carrier, with so short a length, may really be a small polaron, which this model doesn't describe. None of these numbers for the holes counts as a value, since in r²SCAN another valley at M, or a flat stretch of the band, lies within 0.05 eV of their edge, and the model leaves that out.", "With so narrow a calculated gap, ε∞ and a light band's mass can be far off, and the polarons' values with them.", "The remaining notes are on the crystal's structure and ground state.", "The crystal lies 76 meV per atom above another structure of this formula, a measured one (COD 7035629) in space group R-3c.", "At its size, the gap in r²SCAN is typically 20 to 40% too narrow, by our tests, and can be under half the real one."]}, "run_times": {"this_property": ["r²SCAN DFPT Γ-point phonons, permittivity and Born charges with their ground state (8 atoms, 7×7×7 k-mesh, further k-points of its own for the field's response): 36 s on 16 vCPUs (Intel Xeon).", "r²SCAN single point with band energies, 5 runs (8 atoms, 7×7×7 k-mesh): from 12 s (bands at 25 k-points) to 15 s (bands at 40 k-points) on 4 vCPUs (Intel Xeon), summing to 70 s.", "Together these used 14 vCPU-minutes."]}}